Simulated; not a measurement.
{"formula": "Cr2VTe4", "space_group": "Cm", "property": "plasma frequency and Fermi velocity", "method": {"name": "r²SCAN", "program": "The DFT code and BoltzTraP2 26.3.1", "known_error": "In our tests on 28 metals, its plasma frequencies missed the measured ones by 13% in the median and were mostly too high, most of all in the magnets Fe and FeSn, at 1.7 and 2.6 times the measured."}, "notes": ["BoltzTraP2 interpolated the bands from 952 irreducible k-points. The sums over the Fermi surface are at 300 K, without spin–orbit coupling. The plasma frequency is Drude's, unscreened. All electrons are taken to have one mean free path λ, which isn't calculated. Correlations that make electrons heavier are left out.", "These are the figures of the magnetic order that is given, and can change much with that order.", "The remaining notes are on the crystal's structure and ground state.", "r²SCAN can give a metal moments that are too large, or that the real one lacks, and can choose the wrong order."], "caution": "The crystal's structure or ground state is in some doubt; see the notes after the results.", "structure": {"cell": {"a": 14.161, "b": 3.997, "c": 6.952, "beta": 117.6}, "sites": [["Cr", "2a", 0, 0, 0], ["Cr", "2a", 0.2618, 0, 0.2809], ["V", "2a", 0.5236, 0, 0.5677], ["Te", "2a", 0.1419, 0, 0.8324], ["Te", "2a", 0.3798, 0, 0.7339], ["Te", "2a", 0.6275, 0, 0.306], ["Te", "2a", 0.8954, 0, 0.2581]], "relaxed_in": "r²SCAN", "starting_structure": "a calculated one from the Alexandria database"}, "values": {"plasma_frequency_eV": 1.65, "rms_fermi_velocity_1e5_m_per_s": 2.6, "resistivity_times_mean_free_path_1e-16_ohm_m2": 48.8, "lowest_plasma_frequency_eV": 1.3, "highest_plasma_frequency_eV": 1.92, "resistivity_times_mean_free_path_along_best_axis_1e-16_ohm_m2": 35.7, "resistivity_times_mean_free_path_along_worst_axis_1e-16_ohm_m2": 78.0, "spin_polarisation_of_current_percent": 93}, "ground_state": {"method": "r²SCAN", "program": "dft", "energy_above_hull_meV_per_atom": 21, "magnetic_order": "ferromagnetic"}, "notes_on_the_results": {"notes": ["The plasma frequency is 1.92 eV along b, 1.67 at 24° from [101] and 1.30 at 17° from [10−1], with a root mean square of 1.65.", "The resistivity times λ is 35.7 × 10⁻¹⁶ Ω m² along b, 48.6 at 28° from [101] and 78.0 at 13° from [10−1], with a harmonic mean of 48.8.", "The mean plasma frequency is 1.62 eV for the majority spin and 0.30 eV for the minority spin, which add in squares. In these sums the two spins have 0.38 and 0.01 states per eV and atom, with root-mean-square velocities of 2.57 and 4.10 × 10⁵ m/s. With one relaxation time, the current's spin polarisation is 93%, in favour of the majority spin.", "The remaining notes are on the crystal's structure and ground state.", "Another structure of this formula, one from the Materials Project in space group C2/m, lies 19 meV per atom below the crystal."]}, "run_times": {"this_property": ["r²SCAN single point with band energies, 6 runs (7 atoms, 512 k-points, spin-polarised): from 48 s (bands at 137 k-points) to 2.0 min (bands at 320 k-points) on 16 vCPUs (Intel Xeon), summing to 7.9 min.", "BoltzTraP2, band interpolation and Boltzmann transport, 3 runs (7 atoms, 9 bands): from 5 s (137 irreducible k-points) to 9 s (952 irreducible k-points) on 4 vCPUs (AMD EPYC), summing to 19 s.", "Together these used 2.1 vCPU-hours."]}}